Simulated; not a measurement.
{"formula": "Ca2La4Ti5O18", "space_group": "R-3m", "property": "effective masses", "method": {"name": "r²SCAN without spin–orbit coupling or phonons, as the bare bands' conductivity masses, averaged over each edge's carriers at 300 K", "program": "The DFT code and BoltzTraP2 26.3.1", "known_error": "In our tests against HSE06 with spin–orbit coupling, r²SCAN's mean masses were 8% off for the electrons of 12 semiconductors and 13% off for the holes of nine, which were mostly too light."}, "notes": ["A carrier's mass is the harmonic mean over directions.", "The distance to the next band is the least at one k-point, among the states within 0.1 eV of the edge.", "Values are capped at 50 mₑ. A heavier mass is only rough, and the interpolation's noise can make it far too light.", "The remaining notes are on the crystal's structure and ground state.", "The gap in r²SCAN is typically 20 to 30% too narrow, by our tests."], "structure": {"cell": {"a": 5.491, "c": 39.697}, "sites": [["Ca", "6c", 0, 0, 0.3635], ["La", "6c", 0, 0, 0.0872], ["La", "6c", 0, 0, 0.1881], ["Ti", "3a", 0, 0, 0], ["Ti", "6c", 0, 0, 0.2775], ["Ti", "6c", 0, 0, 0.4498], ["O", "18h", 0.1606, 0.8394, 0.1379], ["O", "18h", 0.1665, 0.8335, 0.4169], ["O", "18h", 0.1656, 0.8344, 0.9718]], "relaxed_in": "r²SCAN", "starting_structure": "a calculated one from the Materials Project"}, "values": {"electron_mass_mₑ": 1.7, "electron_masses_by_direction_mₑ": {"in the ab plane": 1.1, "along c": "over 50"}, "electron_density_of_states_mass_mₑ": 3.6, "effective_density_of_conduction_states_at_300_K_per_cm3": 1.7e+20, "conduction_bottom_at": "Γ", "distance_to_the_next_conduction_band_eV": 0.0, "hole_mass_mₑ": 2.8, "hole_masses_by_direction_mₑ": {"in the ab plane": 2.5, "along c": 3.6}, "hole_density_of_states_mass_mₑ": 3.8, "effective_density_of_valence_states_at_300_K_per_cm3": 1.9e+20, "valence_top_at": "Γ", "distance_to_the_next_valence_band_eV": 0.0}, "ground_state": {"method": "r²SCAN", "program": "dft", "energy_above_hull_meV_per_atom": 54, "magnetic_order": "none"}, "notes_on_the_results": {"notes": ["Electrons, whose edge lies at Γ: 1.14 mₑ in the ab plane and 130 along c, with a harmonic mean of 1.70. Their density-of-states mass, with all bands and valleys, is 3.59 mₑ. At the edge's own wavevector, the next band lies 0.03 eV higher. Among the states within 0.1 eV of the edge, that vertical distance falls to zero."]}, "run_times": {"this_property": ["r²SCAN single point with band energies, 6 runs (29 atoms, 49 k-points): from 11 s (bands at 28 k-points) to 62 s (bands at 320 k-points) on 16 vCPUs (AMD EPYC), summing to 3.7 min.", "BoltzTraP2, band interpolation and Boltzmann transport (29 atoms, 13 bands, 579 irreducible k-points): 19 s on 4 vCPUs (AMD EPYC).", "Together these used 61 vCPU-minutes."]}}